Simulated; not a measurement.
{"formula": "SrCuScSe3", "space_group": "P2_1/m", "property": "spin–orbit splittings at the band edges", "method": {"name": "r²SCAN with spin–orbit coupling", "program": "dft", "known_error": "In our tests on 11 semiconductors with no atom heavier than tellurium, r²SCAN's split-off energies were typically 5% under the measured ones (in Carrier and Wei, arXiv:cond-mat/0403409), while its gaps are usually too narrow, and its spin splittings have had only one test against measurement (Sakano et al., arXiv:1205.3005)."}, "notes": ["The bands, and so the gap, were made self-consistent with spin–orbit coupling, with no atom moved.", "The crystal has an inversion, which with time reversal keeps every level twofold, so no band's spins are split.", "Coordinates of k are in the reciprocal axes of the conventional cell.", "The remaining notes are on the crystal's structure and ground state.", "r²SCAN puts Cu's and Ag's filled d levels too high, so such a compound's gap is typically 0.6 to 1.1 eV too narrow, and can close."], "caution": "The crystal's structure or ground state is in some doubt; see the notes after the results.", "values": {"r²SCAN_gap_without_the_coupling_eV": 0.63, "r²SCAN_gap_with_the_coupling_eV": 0.62, "valence_top_at": "Γ", "conduction_bottom_at": "zone-boundary point k = (0, 0, 0.5)", "valence_spin_splitting_meV": 0, "valence_spin_splitting_coefficient_α_eV_Å": 0, "conduction_spin_splitting_meV": 0, "conduction_spin_splitting_coefficient_α_eV_Å": 0}, "structure": {"cell": {"a": 8.25, "b": 3.975, "c": 8.936, "beta": 105.5}, "sites": [["Sr", "2e", 0.1986, 0.25, 0.2465], ["Cu", "2e", 0.0796, 0.25, 0.5853], ["Sc", "2e", 0.676, 0.25, 0.1618], ["Se", "2e", 0.1067, 0.25, 0.8649], ["Se", "2e", 0.5533, 0.25, 0.8432], ["Se", "2e", 0.7656, 0.25, 0.4726]], "relaxed_in": "r²SCAN", "starting_structure": "a calculated one from the Open Quantum Materials Database"}, "ground_state": {"method": "r²SCAN", "program": "dft", "energy_above_hull_meV_per_atom": 6, "magnetic_order": "none"}, "notes_on_the_results": {"notes": ["Without the coupling, neither edge is a threefold level that lies clear of the other bands, so no split-off energy is given.", "The remaining notes are on the crystal's structure and ground state.", "The crystal lies 6 meV per atom above another structure of this formula, one from OQMD in space group Cmcm."]}, "run_times": {"this_property": ["r²SCAN+SOC single point with band energies (12 atoms, 48 k-points, with a search for the band edges over many further k-points): 24 s on 16 vCPUs (AMD EPYC)."]}}